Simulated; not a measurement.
{"formula": "MgZnSe2", "space_group": "P-4m2", "property": "a dopant's or impurity's charge states, levels and formation energy", "of": {"defect": "V on Zn's site"}, "series": ["Guests on Zn's site in MgZnSe2 (P-4m2)", "V on Zn's site in different crystals"], "results": {"r²SCAN+rVV10": {"method": {"name": "r²SCAN+rVV10 supercell at one k-point, searched from several starting structures in PBEsol, corrected for its size, and set against HSE06's band edges, with the energies of the states that are stable or nearly so from a larger supercell of 96 atoms", "program": "VASP 6.6.1 for the supercells and the alignment of the band edges, and our DFT code for the host's permittivities, gap in HSE06 and competing phases, with our own scripts for the search, the relaxations and the size correction", "known_error": "As it's run here, against 45 measured levels of 3d metals on a site (19 in Si or Ge), this method was 0.21 eV off on average, or 17% of the gap (101% at worst), and mostly too high, where guessing mid-gap is 24% off. Any that it didn't find in the gap (8) count as at its edge. That missed our pass mark, since it often mistook the change from one guest to another. As it's run here, 30 levels of 3d metals were 0.19 eV from measured ones on average, or 22% of their mean depth, and mostly too high. Any that it didn't find in the gap (1) count as at its edge. The tests of the method as it's run here weren't blind: the calculation, and our rules for which values count, were refined after results on those cases had been seen, though nothing was fitted to them. With earlier builds and no larger supercell, a blind test passed our mark on 28 levels of Ti to Cu, nearly all in tetrahedral semiconductors, whose depths were 0.18 eV from measured ones on average (21% of the mean depth), though both in gaps of over 3.5 eV were 0.8 eV too high. Formation energies were checked only for 8 interstitial 3d metals in Si, and were 0.43 eV (16%) from measured ones on average, and mostly too low.", "formation_energies": "They are VASP's, all lowered by 0.04 eV, which is our DFT code's difference from it on single points at a charge of +1, each with its own elements. That is because VASP's PAW files here are lighter."}, "values": {"host_band_gap_in_HSE06_eV": 2.94, "stable_charges": [1, 0], "transition_levels": [{"charges": "+1/0", "above_valence_band_eV": 1.7, "below_conduction_band_eV": 1.25}], "formation_energy_with_fermi_level_at_valence_band_top_eV": {"+3": 0.02, "+2": -0.45, "+1": -0.48, "0": 1.22, "-1": 4.57}, "formation_energy_with_fermi_level_in_mid_gap_eV": 0.99, "growth_for_these_energies": {"favours_the_defect": "most", "chemical_potentials_from_elements_at_0_K_eV": {"V": -1.16, "Zn": -0.67}, "in_equilibrium_with": ["the phases into which the crystal would decompose, in its place", "solid ZnSe from the Materials Project", "solid VSe from the Materials Project"]}, "unpaired_electrons": {"+1": 2, "0": 3}, "capture_of_a_carrier": {"charge_before": 0, "captures": "hole", "zero_phonon_line_eV": 1.7, "relaxation_energy_eV": 0.46, "mean_phonon_energy_meV": 25, "huang_rhys_factor": 18.0, "classical_barrier_to_nonradiative_capture_eV": 0.84, "emission_peak_if_radiative_eV": 1.24, "emission_width_at_300_K_eV": 0.38}}, "bader_charges": {"method": "Bader's partition of r²SCAN+rVV10's density in our DFT code, on VASP's structures and spins, in units of e. They are usually much smaller than formal charges.", "by_the_cell's_charge": {"+1": {"guest": 1.43, "atom_that_it_replaces": 0.85, "nearest_neighbours": [{"element": "Se", "count": 4, "mean_charge": -1.24, "in_the_perfect_crystal": -1.25}]}, "0": {"guest": 1.24, "atom_that_it_replaces": 0.85, "nearest_neighbours": [{"element": "Se", "count": 4, "mean_charge": -1.34, "in_the_perfect_crystal": -1.25}]}}}, "second_code": {"method": "Our DFT code repeated the stable states in r²SCAN+rVV10 as single points on VASP's structures and spins, with its own PAW files and its own energies of the elements. It then searched each for a lower electronic state, with the spin free and the atoms held. The structures, the band edges, any change in a larger supercell and any hydrogen-like estimate are taken from the first calculation, so those aren't checked.", "levels_above_valence_band": {"(+1/0)": {"VASP_eV": 1.7, "dft_eV": 1.71, "difference_as_percent_of_the_gap": 0.4}}, "formation_energy_from_the_elements_in_mid_gap": {"VASP_eV": 0.54, "dft_eV": 0.5, "difference_as_percent": -7.9}, "search_by_charge": {"+1": "It found no state more than 0.05 eV lower.", "0": "It found no state more than 0.05 eV lower."}}}, "HSE06": {"method": {"name": "HSE06 supercell at one k-point, with the atoms relaxed from where r²SCAN+rVV10 left them after a search in PBEsol, and corrected for its size, with r²SCAN+rVV10's changes of energy in a larger supercell of 96 atoms", "program": "Our DFT code, after the semilocal runs in VASP 6.6.1, with our own scripts for the search, the relaxations and the size correction", "known_error": "As it's run here, against 45 measured levels of 3d metals on a site (19 in Si or Ge), this method was 0.18 eV off on average, or 16% of the gap (101% at worst), where guessing mid-gap is 24% off. Any that it didn't find in the gap (7) count as at its edge. That missed our pass mark, since it often mistook the change from one guest to another. As it's run here, 30 levels of 3d metals were 0.18 eV from measured ones on average, or 21% of their mean depth. Any that it didn't find in the gap (5) count as at its edge. The tests of the method as it's run here weren't blind: the calculation, and our rules for which values count, were refined after results on those cases had been seen, though nothing was fitted to them."}, "values": {"host_band_gap_eV": 2.94, "stable_charges": [1, 0], "transition_levels": [{"charges": "+1/0", "above_valence_band_eV": 1.52, "below_conduction_band_eV": 1.42}], "capture_of_a_carrier": {"charge_before": 0, "captures": "hole", "zero_phonon_line_eV": 1.52, "relaxation_energy_eV": 0.46, "mean_phonon_energy_meV": 27, "huang_rhys_factor": 17.4, "classical_barrier_to_nonradiative_capture_eV": 0.6, "emission_peak_if_radiative_eV": 1.06, "emission_width_at_300_K_eV": 0.38}}}, "DD-RSH-CAM": {"method": {"name": "DD-RSH-CAM supercell at one k-point, with the atoms relaxed from where r²SCAN+rVV10 left them after a search in PBEsol, and corrected for its size, with r²SCAN+rVV10's changes of energy in a larger supercell of 96 atoms", "program": "Our DFT code, after the semilocal runs in VASP 6.6.1, with our own scripts for the search, the relaxations and the size correction", "known_error": "As it's run here, against 42 measured levels of 3d metals on a site (19 in Si or Ge), this method was 0.23 eV off on average, or 19% of the gap (89% at worst), where guessing mid-gap is 24% off. Any that it didn't find in the gap (7) count as at its edge. That missed our pass mark, since it often mistook the change from one guest to another. It gave no value for 3 more. As it's run here, 27 levels of 3d metals were 0.44 eV from measured ones on average, or 51% of their mean depth. We count that as a miss. Any that it didn't find in the gap (7) count as at its edge. It gave no value for 3 more, which may be the harder ones. The tests of the method as it's run here weren't blind: the calculation, and our rules for which values count, were refined after results on those cases had been seen, though nothing was fitted to them."}, "values": {"host_band_gap_eV": 3.75, "stable_charges": [1, 0], "transition_levels": [{"charges": "+1/0", "above_valence_band_eV": 1.61, "below_conduction_band_eV": 2.15}]}}}, "formation_energy_from_the_elements_in_mid_gap": {"about": "The guest comes from its element at 0 K, and any atom that it replaces returns to its own, so no compound limits their chemical potentials. The Fermi level is in the middle of HSE06's gap, and each method has its own lowest charge there. The elements have r²SCAN's structures and magnetic orders in each method, but for weak moments and moves worth under 0.05 eV, and any change that r²SCAN found in a larger supercell is added in each. Unless it's noted otherwise, the r²SCAN and rev-vdW-DF2 values are VASP's, shifted by our DFT code's difference from it on single points in r²SCAN. The HSE06 value comes from the same code and supercells as its levels, with no dispersion forces. The rev-vdW-DF2 value comes from single points in VASP on r²SCAN's structures and spins, at each charge within 0.5 eV of the lowest in r²SCAN. HSE06's and rev-vdW-DF2's formation energies haven't been checked against measurements. HSE06's value rests on elemental V, and a hybrid is poorly suited to a metal with partly filled d bands.", "r²SCAN+rVV10": {"program": "VASP, shifted towards our DFT code", "charge": 1, "energy_eV": 0.5}, "HSE06": {"program": "our DFT code", "charge": 1, "energy_eV": -0.09, "by_charge_with_fermi_level_at_valence_band_top_eV": {"+1": -1.56, "0": -0.04}}, "rev-vdW-DF2": {"program": "VASP, shifted towards our DFT code", "charge": 1, "energy_eV": 1.03}, "agreement": {"on_the_sign": "too near zero to tell", "spread_eV": 1.12, "spread_as_percent_of_the_mean_size": 207}}, "explaining_quantities": {"about": "These are for the first supercell, and the charges that came out stable, except those whose energy is only an estimate. Each functional relaxes from the last one's structure, and stops once it's predicted to gain under 8 meV more (16 in r²SCAN, after its first step), so distances may be a few hundredths of an Å off its own minimum, or still the last one's. One k-point can split bonds that should be equal, by as much as 6% for a soft centre in a narrow gap, and so a splitting of that size doesn't show a real distortion. A guest's move off its site may be false too. Orbitals are Kohn–Sham ones at the supercell's one k-point, which misses the band edges, and count from that functional's own valence-band top with no correction for the cell's charge, so they aren't transition levels. The nearest atoms needn't all be bonded.", "host_band_edges_on_r²SCAN+rVV10's_structure_with_the_mean_potentials_aligned": {"r²SCAN+rVV10": {"valence_band_top_eV": 0.0, "conduction_band_bottom_eV": 2.42}, "HSE06": {"valence_band_top_eV": -0.35, "conduction_band_bottom_eV": 2.6}}, "host_static_permittivity_in_r²SCAN_principal_values": [7.8, 8.1, 8.1], "r²SCAN+rVV10": {"moments_and_shares": "within VASP's atomic spheres", "nearest_atoms_of_the_replaced_atom_Å": {"Se": [2.47, 2.47, 2.47, 2.47]}, "by_charge": {"+1": {"nearest_atoms_Å": {"Se": [2.46, 2.46, 2.46, 2.46]}, "guest_off_its_site_Å": 0.0, "largest_move_of_a_host_atom_Å": 0.09, "the_cell's_moment_μB": 2, "moment_on_the_guest_μB": 1.93, "highest_filled_orbital": {"eV": 0.07, "percent_on_the_guest": 68}, "lowest_empty_orbital": {"eV": 1.7, "percent_on_the_guest": 80}}, "0": {"nearest_atoms_Å": {"Se": [2.54, 2.56, 2.56, 2.56]}, "guest_off_its_site_Å": 0.15, "largest_move_of_a_host_atom_Å": 0.23, "the_cell's_moment_μB": 3, "moment_on_the_guest_μB": 2.54, "highest_filled_orbital": {"eV": 1.54, "percent_on_the_guest": 81}, "lowest_empty_orbital": {"eV": 2.71, "percent_on_the_guest": 85}}}}, "HSE06": {"moments_and_shares": "Hirshfeld's and Voronoi's, in our DFT code", "nearest_atoms_of_the_replaced_atom_Å": {"Se": [2.47, 2.47, 2.47, 2.47]}, "by_charge": {"+1": {"nearest_atoms_Å": {"Se": [2.43, 2.43, 2.44, 2.44]}, "guest_off_its_site_Å": 0.0, "largest_move_of_a_host_atom_Å": 0.08, "the_cell's_moment_μB": 2, "moment_on_the_guest_μB": 1.94, "highest_filled_orbital": {"eV": -0.27, "percent_on_the_guest": 6}, "lowest_empty_orbital": {"eV": 2.55, "percent_on_the_guest": 64}}, "0": {"nearest_atoms_Å": {"Se": [2.54, 2.54, 2.54, 2.54]}, "guest_off_its_site_Å": 0.14, "largest_move_of_a_host_atom_Å": 0.21, "the_cell's_moment_μB": 3, "moment_on_the_guest_μB": 2.7, "highest_filled_orbital": {"eV": 1.1, "percent_on_the_guest": 60}, "lowest_empty_orbital": {"eV": 3.67, "percent_on_the_guest": 59}}}}, "DD-RSH-CAM": {"moments_and_shares": "Hirshfeld's and Voronoi's, in our DFT code", "nearest_atoms_of_the_replaced_atom_Å": {"Se": [2.48, 2.48, 2.48, 2.48]}, "by_charge": {"+1": {"nearest_atoms_Å": {"Se": [2.44, 2.44, 2.44, 2.44]}, "guest_off_its_site_Å": 0.0, "largest_move_of_a_host_atom_Å": 0.07, "the_cell's_moment_μB": 2, "moment_on_the_guest_μB": 1.97, "highest_filled_orbital": {"eV": -0.31, "percent_on_the_guest": 0}, "lowest_empty_orbital": {"eV": 3.54, "percent_on_the_guest": 61}}, "0": {"nearest_atoms_Å": {"Se": [2.57, 2.57, 2.57, 2.58]}, "guest_off_its_site_Å": 0.13, "largest_move_of_a_host_atom_Å": 0.23, "the_cell's_moment_μB": 3, "moment_on_the_guest_μB": 2.76, "highest_filled_orbital": {"eV": 0.45, "percent_on_the_guest": 40}, "lowest_empty_orbital": {"eV": 4.79, "percent_on_the_guest": 17}}}}}, "structure": {"host": {"relaxed_in": "r²SCAN+rVV10", "relaxed_by": "our DFT code", "cell": {"a": 4.081, "c": 5.816}, "sites": [["Mg", "1a", 0, 0, 0], ["Zn", "1c", 0.5, 0.5, 0.5], ["Se", "2g", 0, 0.5, 0.2628]], "starting_structure": "an ordered model of a disordered alloy, made by putting other elements into a structure from the Materials Project or the Crystallography Open Database and relaxing it with the learned potential PET-OMat"}, "defect_in_r²SCAN+rVV10": {"supercell_vectors_Å": [[-4.081, -8.161, -5.816], [4.081, -8.161, 5.816], [-8.161, 4.081, 5.816]], "the_16_nearest_atoms_from_the_guest_by_charge_Å": {"+1": [["Se", 2.04, 0.0, -1.36], ["Se", -0.01, -2.05, 1.35], ["Se", 0.0, 2.05, 1.36], ["Se", -2.04, 0.0, -1.38], ["Mg", 2.07, 2.03, 2.92], ["Mg", 2.07, -2.04, 2.92], ["Mg", 2.04, -2.07, -2.93], ["Mg", -2.07, 2.03, 2.93], ["Mg", -2.07, -2.04, 2.93], ["Mg", -2.03, -2.07, -2.94], ["Zn", -4.13, 0.0, 0.04], ["Mg", -2.03, 2.07, -2.94], ["Mg", 2.04, 2.07, -2.93], ["Zn", 4.14, 0.0, 0.05], ["Zn", 0.0, 4.14, -0.05], ["Zn", 0.0, -4.15, -0.06]], "0": [["Se", 2.11, 0.01, -1.41], ["Se", -2.21, 0.0, -1.28], ["Se", -0.16, 2.07, 1.49], ["Se", -0.16, -2.07, 1.5], ["Mg", 1.94, -2.07, -2.86], ["Mg", 1.95, 2.08, -2.88], ["Zn", 4.05, 0.01, 0.11], ["Mg", -2.17, 2.03, -2.81], ["Mg", 1.91, -2.04, 2.99], ["Zn", -0.12, -4.09, 0.09], ["Zn", -0.13, 4.09, 0.09], ["Mg", 1.9, 2.06, 2.99], ["Mg", -2.18, -2.03, -2.81], ["Mg", -2.19, 2.04, 3.0], ["Mg", -2.2, -2.04, 3.01], ["Zn", -4.25, -0.02, 0.07]]}}}, "notes": {"on all the methods": ["Charges from +3 to −3 were calculated, in a supercell of 48 atoms whose images lie 10.8 Å apart. There, at one mean-value k-point, away from Γ, VASP relaxed 61 defect structures with PBEsol, and then, with r²SCAN+rVV10, the best at each charge that the defect held. A relaxation stops, often at its first step in the second functional, once it is predicted to gain under 4 meV more in the first or 8 meV in the second (16 after its first step), and that gain is counted. One that runs out of steps may have up to 50 meV left. The size correction (after Kumagai and Oba) uses a static permittivity of 7.8 to 8.1 by axis. Of the structures in PBEsol, 16 began from random distortions, at charges of +2, +1, 0 and −1. Where PBEsol left other forms near the best there, the lowest few were relaxed in r²SCAN+rVV10 too. Last, three in PBEsol began from the best structure of a nearby charge, which led to a lower state at a charge of −1. That stage, with its finds carried to nearby charges, lowered the first supercell's own state by 0.05 eV at −1.", "Only the nearest neighbours are listed, so longer bonds may be left out.", "Every value leaves out spin–orbit coupling, which in r²SCAN+rVV10 narrows the host's gap by 0.12 eV (5%).", "The host was relaxed with its symmetry kept. On a coarser k-mesh that both codes took, VASP's gap with the supercell's PAW files differs from our DFT code's in HSE06 by −0.015 eV (−0.5%), and in DD-RSH-CAM by −0.023 eV (−0.6%).", "DD-RSH-CAM's share of exact exchange comes from the electronic permittivity in r²SCAN, and wasn't made self-consistent. Fitted to the screening in the random-phase approximation on r²SCAN's bands, its inverse range is 1.19 Å⁻¹.", "The search can still miss a lower structure. In 91 settled defects of a random sample, twelve further random starting structures at each charge that they held lowered the least energy at some Fermi level by over 0.1 eV in 11, in r²SCAN's first supercell. The median of those falls was 0.4 eV (17% of the gap), and the largest 1.9 eV. Counting unstable charges too, 27 of 424 states fell by over 0.1 eV. This record's values include no such further random structures.", "At a charge of −1, the search's last stage replaced its earlier state, for a gain of under 0.5 eV. That earlier state could still be the lower in a larger supercell or a hybrid.", "To scale any error here, 0.1 eV is 3.4% of this crystal's gap in HSE06. The tests and other runs of ours that the methods' notes cite mostly used earlier builds of the programs."], "on r²SCAN+rVV10": ["Aligned by the mean electrostatic potential, HSE06's valence-band top lies 0.35 eV below r²SCAN+rVV10's, and its conduction-band bottom 0.18 eV above r²SCAN+rVV10's, whose gap is 2.42 eV with the supercell's settings. Unless it is said below, a deep level stays put while those edges move, so its depth changes by that edge's shift.", "With r²SCAN+rVV10, VASP also relaxed the states that are stable or nearly so in a larger supercell, of 96 atoms whose images lie 14.2 Å apart, and corrected them likewise. That changed their energies by +0.01 eV at +2, +0.05 eV at +1 and +0.02 eV at 0. The results include those changes, while the structures and the relaxation that follows a capture are the first cell's. Any other charge takes the change of the nearest one that was repeated. Counting from the valence-band top, the first cell alone gave (+1/0) at 1.72 eV.", "No negative state was found to be stable in the gap (though the crossing (0/−1) lies only 0.40 eV inside the conduction band).", "At a charge of +1, with two unpaired electrons and 92% of the atoms' spin on one V, it has 4 Se at 2.46 Å, where Zn had 4 Se at 2.46 Å. At a charge of 0, with three unpaired electrons and 96% of the atoms' spin on one V, it has 4 Se at 2.56 Å, where Zn had 4 Se at 2.46 Å.", "These energies put the crystal 29 meV per atom above its competing phases of other formulas, which is within the functional's error, so it is taken as level with them, which narrows the chemical potentials' range or fixes them.", "At a charge of 0 the defect can capture a hole from the valence-band top, which frees 1.70 eV. The atoms then move, by 3.1 amu^½ Å in mass-weighted distance, and give 0.46 eV to phonons, so the emission peaks at 1.24 eV. Of that relaxation, 0.12 eV is the correction for the cell's size, mostly for the ions' polarisation beyond it. The motion and its forces are only those within the cell. By the forces that set off that motion, the phonons' mean energy is 25 meV, and so the Huang–Rhys factor is 18. That makes the band 0.25 eV wide at half its height in the cold, and 0.38 eV at 300 K. The two states' parabolas cross 0.84 eV up, which is the classical barrier to capture without light. Any error in HSE06's gap passes into these energies. Stiff modes rule the phonons' mean energy, so the Huang–Rhys factor is a lower bound. This isn't the light of a transition within V's own d or f shells, which wasn't calculated. In our tests of an earlier version of this method in GaN, emission peaks were 0.15 to 0.9 eV too low, or 4 to 26% of its gap.", "Where V has a partly filled d or f shell, its levels are less sure, since r²SCAN misplaces such a shell.", "With the Fermi level at the valence-band top, the formation energy is 8.55 eV at a charge of −2 and 12.27 eV at −3. By these runs those charges are never stable, and in a larger cell the defect may not keep them.", "With the Fermi level less than 0.48 eV above the valence-band top its energy is below zero, so it would form until it had pushed the Fermi level back.", "The size correction reaches 2.0 eV in the first supercell, so the energy at a charge of +3 is less sure. HSE06 often makes so wide a gap too narrow, by a few tenths of an eV or, in the widest, by over 2 eV, so levels may lie further from one edge or both than is given, and one just inside the true gap may be missed. The edges' error also passes into the formation energies of charged states, and of those with a shallow or localised carrier.", "The chemical potentials rest on energies at 0 K in r²SCAN+rVV10, by our DFT code, of the elements, the host and any competing phases, each relaxed within its symmetry and searched for lower magnetic states in small cells. Those phases were picked from lists of known and predicted crystals by earlier calculations and learned potentials' estimates, so one may have been missed. Unmeasured cells that seem to be only the host with a little of the guest weren't counted.", "The formation energy depends only on the difference between the two chemical potentials, and other pairs may give the same."], "on HSE06": ["Our DFT code then relaxed the perfect cell and seven of the defect's structures in HSE06, on the same lattice but without dispersion forces. The perfect cell's atoms moved by up to 0.01 Å, which gained 0.00 eV, and the defect's structures were given the same moves beforehand. The valence-band top and the gap of 2.94 eV are HSE06's by our DFT code for the crystal's own cell, whose atoms were relaxed likewise, but on a k-mesh and with its symmetry kept. That hardly changed the gap.", "At each structure's end our DFT code searched for a lower electronic state, with the net spin free. The atoms were held in that search, so it can miss a state that is lower only once they have moved. For the states that count it found none more than 0.03 eV lower.", "With r²SCAN+rVV10, VASP also relaxed the states that are stable or nearly so in a larger supercell, of 96 atoms whose images lie 14.2 Å apart, and corrected them likewise. That changed their energies by +0.01 eV at +2, +0.05 eV at +1 and +0.02 eV at 0. HSE06 wasn't run in that cell, and its energies at those charges are given the same changes. Any other charge takes the change of the nearest one that was repeated.", "As the Fermi level rises through the gap, the defect's charge goes from +1 to 0. (+1/0) lies 1.52 eV above the valence-band top and 1.42 eV below the conduction-band bottom. No negative state was found to be stable in the gap.", "Counting from the valence-band top, the study from r²SCAN+rVV10's energies, in the same gap, has (+1/0) at 1.70 eV.", "At a charge of +1, with two unpaired electrons and 96% of the atoms' spin on one V, it has 4 Se at 2.43 Å, where Zn had 4 Se at 2.47 Å. At a charge of 0, with three unpaired electrons and 90% of the atoms' spin on one V, it has 4 Se at 2.54 Å, where Zn had 4 Se at 2.47 Å.", "The defect's own relaxation in HSE06 gained 0.05 eV at +3, 0.01 eV at +2, 0.01 eV at +1, 0.00 eV at 0, 0.01 eV at −1, 0.02 eV at −2 and 0.01 eV at −3.", "At a charge of 0 the defect can capture a hole from the valence-band top, which frees 1.52 eV. The atoms then move, by 3.2 amu^½ Å in mass-weighted distance, and give 0.46 eV to phonons, so the emission peaks at 1.06 eV. Of that relaxation, 0.13 eV is the correction for the cell's size, mostly for the ions' polarisation beyond it. The motion and its forces are only those within the cell. By the forces that set off that motion, the phonons' mean energy is 27 meV, and so the Huang–Rhys factor is 17. That makes the band 0.26 eV wide at half its height in the cold, and 0.38 eV at 300 K. The two states' parabolas cross 0.60 eV up, which is the classical barrier to capture without light. Any error in HSE06's gap passes into these energies. Stiff modes rule the phonons' mean energy, so the Huang–Rhys factor is a lower bound. This isn't the light of a transition within V's own d or f shells, which wasn't calculated. This hybrid's light, as it's calculated here, wasn't checked against measurement.", "Where V has a partly filled d or f shell, its levels are less sure, since its starting structures and spins come from semilocal functionals, and a hybrid too can misplace such a shell.", "HSE06 often makes so wide a gap too narrow, by a few tenths of an eV or, in the widest, by over 2 eV, so levels may lie further from one edge or both than is given, and one just inside the true gap may be missed."], "on DD-RSH-CAM": ["Our DFT code then relaxed the perfect cell and seven of the defect's structures in DD-RSH-CAM, on the same lattice but without dispersion forces. The perfect cell's atoms moved by up to 0.02 Å, which gained 0.04 eV, and the defect's structures were given the same moves beforehand. The valence-band top and the gap of 3.75 eV are DD-RSH-CAM's by our DFT code for the crystal's own cell, whose atoms were relaxed likewise, but on a k-mesh and with its symmetry kept. That widened the gap by 0.01 eV. DD-RSH-CAM's share of exact exchange falls from 100% at short range to 19% at long range, which is the inverse of the crystal's electronic permittivity, and is half way between at 0.4 Å.", "At each structure's end our DFT code searched for a lower electronic state, with the net spin free. The atoms were held in that search, so it can miss a state that is lower only once they have moved. For the states that count it found none more than 0.03 eV lower.", "With r²SCAN+rVV10, VASP also relaxed the states that are stable or nearly so in a larger supercell, of 96 atoms whose images lie 14.2 Å apart, and corrected them likewise. That changed their energies by +0.01 eV at +2, +0.05 eV at +1 and +0.02 eV at 0. DD-RSH-CAM wasn't run in that cell, and its energies at those charges are given the same changes. Any other charge takes the change of the nearest one that was repeated.", "No negative state was found to be stable in the gap (though the crossing (0/−1) lies only 0.44 eV inside the conduction band).", "Counting from the valence-band top, the study from r²SCAN+rVV10's energies, in HSE06's gap of 2.9 eV, has (+1/0) at 1.70 eV. That puts (+1/0) 1.24 eV below HSE06's conduction-band bottom.", "At a charge of +1, with two unpaired electrons and 98% of the atoms' spin on one V, it has 4 Se at 2.44 Å, where Zn had 4 Se at 2.47 Å. At a charge of 0, with three unpaired electrons and 92% of the atoms' spin on one V, it has 4 Se at 2.57 Å, where Zn had 4 Se at 2.47 Å.", "The defect's own relaxation in DD-RSH-CAM gained 0.11 eV at +3, 0.01 eV at +2, 0.01 eV at +1, 0.01 eV at 0, 0.06 eV at −1, 0.06 eV at −2 and 0.09 eV at −3.", "Of that relaxation, 0.13 eV is the correction for the cell's size, mostly for the ions' polarisation beyond it. The motion and its forces are only those within the cell. By the forces that set off that motion, the phonons' mean energy is 28 meV, and so the Huang–Rhys factor is 21. That makes the band 0.30 eV wide at half its height in the cold, and 0.42 eV at 300 K. The two states' parabolas cross 1.1 eV up, which is the classical barrier to capture without light. Any error in DD-RSH-CAM's gap passes into these energies. Stiff modes rule the phonons' mean energy, so the Huang–Rhys factor is a lower bound. This isn't the light of a transition within V's own d or f shells, which wasn't calculated. This hybrid's light, as it's calculated here, wasn't checked against measurement.", "Where V has a partly filled d or f shell, its levels are less sure, since its starting structures and spins come from semilocal functionals, and a hybrid too can misplace such a shell."]}, "run_times": ["HSE06 single point, with a search for lower states, in our DFT code, 2 runs (48 atoms): 156 to 262 s each on 8 vCPUs (AMD EPYC).", "HSE06 relaxation, with a search for lower states, in our DFT code, 8 runs (48 atoms): 118 to 3,117 s each on 8 vCPUs (AMD EPYC, Intel Xeon).", "HSE06 band edges of the host in our DFT code, 2 runs (4 atoms): 14 to 16 s each on 16 vCPUs (Intel Xeon).", "HSE06 relaxation of the host's own cell in our DFT code (4 atoms): 27 s on 8 vCPUs (Intel Xeon).", "DD-RSH-CAM single point, with a search for lower states, in our DFT code, 2 runs (48 atoms): 290 to 835 s each on 8 vCPUs (AMD EPYC).", "DD-RSH-CAM relaxation, with a search for lower states, in our DFT code, 9 runs (48 atoms): 184 to 3,325 s each on 8 vCPUs (AMD EPYC, Intel Xeon).", "DD-RSH-CAM band edges of the host in our DFT code, 2 runs (4 atoms): 7 to 30 s each on 16 vCPUs (AMD EPYC, Intel Xeon).", "DD-RSH-CAM relaxation of the host's own cell in our DFT code (4 atoms): 16 s on 8 vCPUs (Intel Xeon).", "HSE06 single point of a reference in our DFT code, 2 runs (1 to 2 atoms): 14 to 20 s each on 8 vCPUs (AMD EPYC).", "r²SCAN+rVV10 single point, with a search for lower states, in our DFT code, 3 runs (48 atoms): 41 to 83 s each on 8 vCPUs (AMD EPYC).", "r²SCAN+rVV10 single point of a reference in our DFT code, 2 runs (1 to 2 atoms): 3 to 4 s each on 8 vCPUs (AMD EPYC)."]}